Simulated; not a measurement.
{"formula": "Pb2(CO3)Br2", "space_group": "P4/mbm", "property": "lattice thermal conductivity", "of": {"temperature_K": 600}, "method": {"name": "the phonons' Boltzmann equation with three-phonon, four-phonon and isotope scattering, and wave-like tunnelling between branches, on forces from r²SCAN", "program": "The DFT code, phono3py 4.13 and FourPhonon 1.3, with our own scripts for the force constants", "known_error": "In our tests near 300 K, some in PBEsol, crystals that were too anharmonic for this method or had imaginary modes came out at 0.3 to 4 times the measured value."}, "notes": ["Wavevectors q are in the reciprocal axes of the conventional cell.", "The vibrations are calculated without spin–orbit coupling, which can shift them with such heavy atoms.", "The remaining notes are on the crystal's structure and ground state.", "The gap in r²SCAN is typically 20 to 30% too narrow, by our tests.", "With spin–orbit coupling a gap in r²SCAN is usually too narrow, so it needn't be nearer the real one than the gap without."], "caution": "Some of these results are doubtful; see the notes after them.", "values": {"conductivity_W_per_m_K": null}, "structure": {"cell": {"a": 8.369, "c": 9.151}, "sites": [["Pb", "8k", 0.162, 0.662, 0.2498], ["C", "4g", 0.3243, 0.8243, 0], ["O", "4g", 0.2139, 0.7139, 0], ["O", "8k", 0.3735, 0.8735, 0.1243], ["Br", "4e", 0, 0, 0.2314], ["Br", "4h", 0.3485, 0.8485, 0.5]], "relaxed_in": "r²SCAN", "starting_structure": "a measured one from the Crystallography Open Database"}, "ground_state": {"method": "r²SCAN", "program": "dft", "energy_above_hull_meV_per_atom": 0, "magnetic_order": "none"}, "notes_on_the_results": {"notes": ["The conductivity isn't settled, since at 600 K the calculated widths of its phonons are on average 59.9% of their frequencies, counting none as over 100%, and we trust this perturbation theory only up to 8%. Without four-phonon scattering, whose calculated rates are unsure once they are so high, the mean width would be 24.5%. The fitted force constants give no imaginary phonon.", "The solution itself came to 0.43 W/(m K), as a mean over directions. That and the figures below may be far off, and count as no values. In our tests, crystals that were too anharmonic mostly came out at 0.4 to 0.9 times their measured conductivities, but CuI at 4 times. The force constants were fitted to the forces in 46 randomly displaced supercells, with Born charges found by perturbation theory with r²SCAN.", "By direction, the solution came to 0.38 W/(m K) in the plane of a and b, and 0.53 along c.", "The heat capacity is 1.86 MJ/(m³ K). In displacements as large as classical thermal motion's, the cubic forces are 20% of the harmonic ones. The strongest bonds set that figure, which says little of a loosely held atom. Over all the modes, most of which carry little heat, the phonons' widths are on average 59.9% of their frequencies, and would be 24.5% without four-phonon scattering. Four-phonon collisions make 56% of the scattering of those that carry the heat.", "Half of the heat is carried by phonons below 52 cm⁻¹, and nine tenths below 653, in a spectrum that reaches 1555 and whose widest gap runs from 334 to 643. Half is carried by free paths of over 0.28 nm, in modes that hold 3.0% of the heat capacity. Half is carried by phonons that are faster than 1.2 km/s, and half by those that live longer than 0.20 ps. These medians follow whichever modes still carry the heat, so more scattering can raise them.", "By frequency, in steps of 200 cm⁻¹ from zero, the shares of the heat are 72, 16, 0, 6, 0, 0 and 1%, with 5% above 1400. By branch, counted from the lowest at each wavevector, the first 6 carry 6, 5, 10, 1, 11 and 0%, and the other 90 together 67%.", "These are the 8 modes with the largest shares of the heat on this mesh of 125 wavevectors, each with its number of equivalent wavevectors, its frequency, speed and lifetime, and their joint share: branch 5 at q = (1/5, 0, 0), ×4, 25 cm⁻¹, 2.9 km/s, 0.48 ps, 5.1%; branch 72 at q = (1/5, 0, 1/5), ×8, 310 cm⁻¹, 4.3 km/s, 0.20 ps, 5.1%; branch 3 at q = (1/5, 0, 1/5), ×8, 20 cm⁻¹, 1.6 km/s, 0.84 ps, 4.3%; branch 5 at q = (0, 0, 1/5), ×2, 24 cm⁻¹, 2.9 km/s, 0.79 ps, 3.8%; branch 1 at q = (1/5, 0, 0), ×4, 10 cm⁻¹, 1.2 km/s, 1.5 ps, 2.7%; branch 2 at q = (1/5, 0, 0), ×4, 14 cm⁻¹, 1.4 km/s, 0.96 ps, 2.6%; branch 72 at q = (2/5, 1/5, 2/5), ×16, 296 cm⁻¹, 1.9 km/s, 0.24 ps, 2.4%; branch 72 at q = (1/5, 1/5, 1/5), ×8, 300 cm⁻¹, 3.4 km/s, 0.14 ps, 2.2%. The modes nearest Γ also stand for the longer waves that the mesh misses, so their shares, and those of the lowest frequencies, depend on the mesh. The four-phonon rates are sampled at random, so the lifetime and share of a mode that is scattered mostly that way can be far off.", "It would be 13% higher without four-phonon scattering, the same with one isotope of each element, and the same by relaxation times, which treat every collision as resisting the flow. Tunnelling between modes gives 93% of it, or 0.40 W/(m K), which is left out of the shares of the heat above. In grains of 100 nm, whose walls scatter every phonon, it is 0.43 W/(m K), or 100% as much. That includes 0.40 W/(m K) of tunnelling, which was calculated again with the walls' scattering added to the modes' widths. Of the heat in those grains, tunnelling aside, half is carried below 52 cm⁻¹ and nine tenths below 653, and the lowest three branches carry 21%. With tunnelling, the conductivity within such a grain is 0.38 W/(m K) along a, 0.38 along b and 0.53 along c. Tunnelling isn't calculated again for the mean values without four-phonon scattering and with one isotope of each element, but is held at 0.40 W/(m K).", "By the fitted force constants, the lowest optical mode at Γ is 11 cm⁻¹, moving the atoms mostly perpendicular to c, with 97% of its kinetic energy on Pb; and the lowest mode of the waves that double the cell, at Z, is 15 cm⁻¹, moving the atoms mostly perpendicular to c, with 92% of its kinetic energy on Pb. Under 40 cm⁻¹ the fit can be off by tens of cm⁻¹, and can hide a weak instability. A mode can be low because its atoms are heavy, so these shares needn't show which atom is held most loosely.", "At 600 K its phonons are strongly damped. Heat then also shifts their frequencies, which is left out, and can change the value by a third or more. The widths and the four-phonon share may be too high, and the conductivity too low, since the crystal has stiff bonds, with phonons up to 1555 cm⁻¹, and where such bonds swing, as in a molecular ion, this method can overstate four-phonon scattering.", "A separate calculation of its harmonic spectrum, by frozen waves, found no imaginary mode at its own wavevectors."]}, "run_times": {"this_property": ["Drawing of randomly displaced supercells: 2 s on 4 vCPUs (AMD EPYC).", "r²SCAN single point, 48 runs: from 8 s (96 atoms, 2 k-points) to 55 s (160 atoms, 4 k-points) on 16 vCPUs, summing to 18 min.", "r²SCAN single point, 2 runs (96 atoms, 1 k-point): 21 to 23 s each on 4 vCPUs (AMD EPYC).", "r²SCAN DFPT permittivity and Born charges with their ground state (32 atoms, 3×3×3 k-mesh, further k-points of its own for the field's response): 27 s on 16 vCPUs (AMD EPYC).", "phono3py and FourPhonon, phonon Boltzmann transport with three-phonon scattering and randomly sampled four-phonon processes, after a fit of force constants to given forces (32 atoms, 125 three-phonon q-points): 3.0 min on 16 vCPUs (AMD EPYC).", "Together these used 5.8 vCPU-hours."]}}